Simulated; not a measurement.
{"formula": "LaAg2Ga", "space_group": "Amm2", "property": "Bader charges", "method": {"name": "r²SCAN, with Bader's analysis of the density", "program": "our DFT code", "known_error": "In our tests on over 100 crystals, our DFT code's and VASP's mean charges of an element differed by 0.01 e in the median, and by about 0.3 e at most, in perchlorates, where our DFT code's match a calculation with all the electrons."}, "notes": ["Sites are numbered by element in the order of the structure's list, and are given only where an element's atoms differ by 0.05 e or more.", "A Bader charge is not an oxidation state: in a salt it's usually smaller, and in an alloy it also counts how the atoms share the space.", "Our own script averages the atoms' charges, and gives any maximum of the density on a bond between two like atoms of a non-metal or metalloid to those atoms.", "Electrons between the atoms, as in an electride, count as an atom's unless the density has a maximum there."], "values": {"mean_charges_e": {"La": 1.48, "Ag": -0.58, "Ga": -0.33}, "charges_of_unlike_sites_e": {"Ag1": -0.65, "Ag2": -0.58, "Ag3": -0.54}, "mean_basin_volumes_Å3": {"La": 22.8, "Ag": 22.3, "Ga": 20.2}}, "structure": {"cell": {"a": 7.011, "b": 4.648, "c": 10.767}, "sites": [["La", "2a", 0, 0, 0], ["La", "2b", 0.5, 0, 0.1897], ["Ag", "2a", 0, 0, 0.2886], ["Ag", "2b", 0.5, 0, 0.8872], ["Ag", "4c", 0.3034, 0, 0.482], ["Ga", "4c", 0.1882, 0, 0.7231]], "relaxed_in": "r²SCAN", "starting_structure": "a calculated one from the Alexandria database"}, "ground_state": {"method": "r²SCAN", "program": "our DFT code", "energy_above_hull_meV_per_atom": 68, "magnetic_order": "none"}, "run_times": {"this_property": ["Our DFT code, r²SCAN single point with Bader charges (8 atoms, 576 k-points): 44 s on 4 vCPUs (AMD EPYC)."]}}